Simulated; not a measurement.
{"formula": "C13H10BrN3O3", "space_group": "P-1", "property": "refractive index and optical absorption", "method": {"name": "r²SCAN+rVV10 by independent particles, moved to HSE06's gap, without excitons, local fields, phonons or spin–orbit coupling", "program": "dft", "known_error": "In our tests on three crystals of molecules or rare-gas atoms the refractive index was 6 to 9% too high, partly because their relaxed cells are denser than the measured ones."}, "notes": ["Local fields, which are strong in a molecule or a molecular ion, would lower the index most along its bonds, and can halve the birefringence, though they hardly changed a carbonate's.", "The onsets rest on HSE06's gap, which is too narrow in such crystals, and leave out excitons, which lower a real edge and so take back much of that error, or reverse it. In our two tests, that gap lay 0.3 and 0.4 eV above the measured edge of absorption.", "Coordinates of k are in the reciprocal axes of the conventional cell.", "The remaining notes are on the crystal's structure and ground state.", "In a crystal of molecules, the gap in r²SCAN+rVV10 was typically 35 to 45% narrower than by G₀W₀ in our tests."], "values": {"refractive_index_at_long_wavelengths": 1.85, "electronic_permittivity": 3.41, "refractive_index_at_589_nm": 1.91, "refractive_index_at_589_nm_by_polarisation": {"at 47° from b": 1.65, "at 19° from c": 2.0, "at 21° from a": 2.05}, "birefringence_at_long_wavelengths": 0.353, "birefringence_at_589_nm": 0.404, "abbe_number": 17, "onset_of_direct_absorption_at_1_per_μm_eV": 3.76, "onset_above_band_gap_eV": 0.13, "onset_of_direct_absorption_at_10_per_μm_eV": 3.97, "direct_absorption_at_589_nm_per_μm": 0, "efficiency_of_an_ideal_solar_cell_0.5_μm_thick_by_direct_absorption_percent": 0.4}, "structure": {"cell": {"a": 5.935, "b": 7.117, "c": 15.697, "alpha": 78.83, "beta": 80.92, "gamma": 65.12}, "sites": [["C", "2i", 0.0089, 0.2796, 0.455], ["C", "2i", 0.0089, 0.2105, 0.8795], ["C", "2i", 0.0444, 0.789, 0.4514], ["C", "2i", 0.0895, 0.0648, 0.6928], ["C", "2i", 0.1197, 0.4739, 0.8106], ["C", "2i", 0.1458, 0.1158, 0.6049], ["C", "2i", 0.1569, 0.8937, 0.2746], ["C", "2i", 0.2204, 0.9543, 0.1808], ["C", "2i", 0.2391, 0.3049, 0.9523], ["C", "2i", 0.2429, 0.4556, 0.8819], ["C", "2i", 0.2897, 0.7541, 0.4195], ["C", "2i", 0.3142, 0.3233, 0.3472], ["C", "2i", 0.3453, 0.8077, 0.3314], ["H", "2i", 0.128, 1.0023, 0.0565], ["H", "2i", 0.1152, 0.5875, 0.7528], ["H", "2i", 0.1815, 0.4797, 0.3248], ["H", "2i", 0.2368, -0.0073, 0.7365], ["H", "2i", 0.3368, 0.0823, 0.5792], ["H", "2i", 0.318, 0.2145, 0.306], ["H", "2i", 0.3315, 0.2797, 1.0105], ["H", "2i", 0.436, 0.6817, 0.4637], ["H", "2i", 0.4985, 0.3207, 0.3473], ["H", "2i", 0.5361, 0.7777, 0.3061], ["O", "2i", 0.1442, 0.649, 0.5986], ["O", "2i", 0.246, 0.2575, 0.4366], ["O", "2i", 0.3587, 0.0475, 0.159], ["N", "2i", 0.0019, 0.3521, 0.8097], ["N", "2i", 0.1156, 0.917, 0.1172], ["N", "2i", 0.122, 0.1818, 0.9513], ["Br", "2i", 0.4087, 0.6314, 0.88]], "relaxed_in": "r²SCAN+rVV10", "starting_structure": "a measured one from the Crystallography Open Database"}, "ground_state": {"method": "r²SCAN+rVV10", "program": "dft", "energy_above_hull_meV_per_atom": 274, "magnetic_order": "none"}, "notes_on_the_results": {"notes": ["Every transition is moved up by 0.77 eV, which makes the least direct gap 3.72 eV, as in HSE06. The band gap in HSE06 is 3.63 eV, and without phonons nothing is absorbed between the two.", "The transition across r²SCAN+rVV10's least direct gap, at a point near k = (0.03, 0.39, 0.2), is weak: its Kane energy 2|p|²/m is 0.02 eV, as a mean over polarisations. The first transition at that point whose mean Kane energy is 1 eV or more lies 1.11 eV higher.", "Some polarisation reaches 1 per μm at 3.74 eV, and at 3.97 eV all of them do, a spread of 0.23 eV. The first polarisation lies at 29° from b and the last at 54° from a, 89° apart.", "Up to 11 eV, the mean ε₂, smoothed by 0.1 eV, has 7 peaks, of which the lowest in energy and the most prominent are 3.1 at 4.5 eV, 4.2 at 5.1 eV, 2.2 at 6.5 eV and 1.7 at 8.1 eV.", "The remaining notes are on the crystal's structure and ground state.", "Its volume ends 7% smaller than in the measured structure from which it began. The calculation leaves out thermal and zero-point expansion."]}, "run_times": {"this_property": ["HSE06 single point with band energies (60 atoms, 24 k-points, bands at 6 k-points): 31 s on 32 vCPUs (AMD EPYC).", "r²SCAN+rVV10 single point with independent-particle optics (60 atoms, 32 k-points, 246 bands, k·p interpolation between the k-points): 83 s on 16 vCPUs (Intel Xeon).", "r²SCAN+rVV10 single point with independent-particle optics (60 atoms, 32 k-points, 1 k-point for the optics, 84 empty bands): 44 s on 16 vCPUs (Intel Xeon).", "Together these used 50 vCPU-minutes."]}}